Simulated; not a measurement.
{"formula": "Al2VF9", "space_group": "P-3m1", "property": "infrared spectrum", "method": {"name": "r²SCAN+U (U = 1 eV on V), from the harmonic vibrations at Γ and the Born charges, with those charges from Berry phases, and with the electronic permittivity in HSE06", "program": "dft", "known_error": "In our tests of r²SCAN on 200 measured infrared and Raman lines of 41 crystals, half of the frequencies were within 1.6% and nine in ten within 7%, soft ones worst, but no intensity was compared with a measurement; none of those tests was on a magnet."}, "notes": ["In our tests HSE06's electronic permittivity was 5% below the measured one in MnO, and 7 to 25% below PBEsol+U's in four oxides.", "By symmetry, the optical modes are 3A1g + 4Eg, seen in Raman spectra alone; 5A2u + 7Eu, seen in infrared spectra alone; and 2A1u + A2g, seen in neither.", "Only a few kinds of bond are examined in naming a mode's motion, so it may also stretch others.", "The magnetic order has less symmetry than the atoms, and the modes are averaged over its domains, so any splitting that it causes is left out.", "The lines are at their harmonic, transverse frequencies. Stability away from Γ wasn't calculated. Intensities are areas, averaged over directions and for a mole of the formula as it's written. A relative one has the largest as 100, and is null where symmetry forbids the line. Brackets give the direction of the field that is absorbed. Only the main shares of the kinetic energy are given.", "The remaining notes are on the crystal's structure and ground state.", "In our tests on five chlorides and bromides, the gap in r²SCAN with a U was up to 1.5 eV too narrow. We have tested no fluoride, whose gap may be several eV too narrow.", "r²SCAN+U can choose the wrong magnetic order, or give one to a crystal that really has none."], "caution": "The crystal's structure or ground state is in some doubt; see the notes after the results.", "values": {"infrared_active_lines": 12, "strongest_line_cm-1": 623, "its_intensity_km_per_mol": 2085, "total_intensity_km_per_mol": 5032, "highest_polar_longitudinal_frequency_cm-1": 786, "lines": [{"frequency_cm-1": 77, "symmetry": "A1u", "relative_intensity": null, "raman_active": false, "kinetic_energy": "F 100%"}, {"frequency_cm-1": 87, "symmetry": "Eu (⊥ c)", "relative_intensity": 0, "raman_active": false, "kinetic_energy": "F 99%"}, {"frequency_cm-1": 96, "symmetry": "A2g", "relative_intensity": null, "raman_active": false, "kinetic_energy": "F 100%"}, {"frequency_cm-1": 99, "symmetry": "Eg", "relative_intensity": null, "raman_active": true, "kinetic_energy": "F 99%"}, {"frequency_cm-1": 214, "symmetry": "Eu (⊥ c)", "relative_intensity": 0, "raman_active": false, "kinetic_energy": "F 100%"}, {"frequency_cm-1": 216, "symmetry": "A1u", "relative_intensity": null, "raman_active": false, "kinetic_energy": "F 100%"}, {"frequency_cm-1": 277, "symmetry": "Eg", "relative_intensity": null, "raman_active": true, "kinetic_energy": "F 99%"}, {"frequency_cm-1": 285, "symmetry": "Eu (⊥ c)", "relative_intensity": 39, "raman_active": false, "kinetic_energy": "F 54%, V 40%"}, {"frequency_cm-1": 288, "symmetry": "A1g", "relative_intensity": null, "raman_active": true, "kinetic_energy": "F 94%"}, {"frequency_cm-1": 296, "symmetry": "A2u (∥ c)", "relative_intensity": 23, "raman_active": false, "kinetic_energy": "F 56%, V 34%"}, {"frequency_cm-1": 321, "symmetry": "A2u (∥ c)", "relative_intensity": 1, "raman_active": false, "kinetic_energy": "F 92%"}, {"frequency_cm-1": 325, "symmetry": "Eu (⊥ c)", "relative_intensity": 1, "raman_active": false, "kinetic_energy": "F 98%"}, {"frequency_cm-1": 401, "symmetry": "Eu (⊥ c)", "relative_intensity": 17, "raman_active": false, "kinetic_energy": "Al 42%, F 39%, V 18%"}, {"frequency_cm-1": 440, "symmetry": "A2u (∥ c)", "relative_intensity": 4, "raman_active": false, "kinetic_energy": "Al 41%, V 34%, F 26%"}, {"frequency_cm-1": 446, "symmetry": "Eg", "relative_intensity": null, "raman_active": true, "kinetic_energy": "F 74%, Al 26%"}, {"frequency_cm-1": 484, "symmetry": "A1g", "relative_intensity": null, "raman_active": true, "kinetic_energy": "Al 72%, F 28%"}, {"frequency_cm-1": 511, "symmetry": "Eu (⊥ c)", "relative_intensity": 3, "raman_active": false, "kinetic_energy": "F 71%, V 20%", "motion": "stretches Al–F"}, {"frequency_cm-1": 513, "symmetry": "Eg", "relative_intensity": null, "raman_active": true, "kinetic_energy": "Al 72%, F 28%", "motion": "stretches Al–F"}, {"frequency_cm-1": 619, "symmetry": "A2u (∥ c)", "relative_intensity": 53, "raman_active": false, "kinetic_energy": "F 78%, Al 18%", "motion": "stretches Al–F"}, {"frequency_cm-1": 623, "symmetry": "Eu (⊥ c)", "relative_intensity": 100, "raman_active": false, "kinetic_energy": "F 77%, Al 20%", "motion": "stretches Al–F"}, {"frequency_cm-1": 723, "symmetry": "A2u (∥ c)", "relative_intensity": 0, "raman_active": false, "kinetic_energy": "F 87%", "motion": "stretches Al–F"}, {"frequency_cm-1": 751, "symmetry": "A1g", "relative_intensity": null, "raman_active": true, "kinetic_energy": "F 78%, Al 22%", "motion": "stretches Al–F"}]}, "structure": {"cell": {"a": 5.207, "c": 6.418}, "sites": [["Al", "2d", "1/3", "2/3", 0.3427], ["V", "1a", 0, 0, 0], ["F", "3f", 0.5, 0, 0.5], ["F", "6i", 0.1723, 0.8277, 0.178]], "relaxed_in": "r²SCAN+U (U = 1 eV on V)", "starting_structure": "a calculated one, made by putting other elements into a structure from the Materials Project or the Crystallography Open Database and relaxing it with the learned potential PET-OMat"}, "ground_state": {"method": "r²SCAN+U", "program": "dft", "energy_above_hull_meV_per_atom": 22, "magnetic_order": "ferromagnetic", "kind_of_order_is_decided_in_this_method": false}, "notes_on_the_results": {"notes": ["The Born charges, as means over directions and each element's atoms, are 3.22 for Al, 3.32 for V and −1.08 for F. A line's dipole needn't follow from the mean Born charges, since their principal values run from −2.08 to −0.61 for F.", "The remaining notes are on the crystal's structure and ground state.", "The magnetic order is undecided, since the lowest states are too close to rank with confidence.", "The gap depends on the order: in r²SCAN+U and on the same k-points, another state, with opposed spins and no net moment, has a gap that is 0.10 eV wider."]}, "run_times": {"this_property": ["r²SCAN+U finite-difference Γ-point phonons with their ground state (12 atoms, 96 k-points, spin-polarised): 87 s on 16 vCPUs (AMD EPYC).", "r²SCAN+U single point with Berry-phase polarisation, 22 runs (12 atoms, 180 k-points, spin-polarised): 6 to 64 s each on 16 vCPUs, summing to 12 min.", "HSE06 single point (12 atoms, 36 k-points, spin-polarised): 93 s on 16 vCPUs (Intel Xeon).", "HSE06 DFPT permittivity and Born charges with their ground state (12 atoms, 36 k-points, further k-points of its own for the field's response, spin-polarised): 10 min on 16 vCPUs (Intel Xeon).", "Together these used 6.6 vCPU-hours."]}}